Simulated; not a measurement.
{"formula": "RhGa", "space_group": "P2_13", "property": "relaxed structure and formation energy", "method": {"name": "r²SCAN", "program": "dft", "known_error": "On alloys and other crystals with few anions or none in our tests, it missed measured formation enthalpies by 0.05 eV per atom and volumes by 1.5% on average. Its competing phases and elements may have used any of our builds. Put on one zero, their energies agreed within 0.13 meV per atom in nine of ten, but about one magnetic run in fifty ended in another state."}, "notes": ["A learned potential took the relaxation's first steps, and DFT finished it. No distortion of lower symmetry was looked for, except any that an order of spins or orbitals brings, so the crystal may be unstable against one.", "The hull is built from a list of measured and predicted phases of these elements, in the same method. Most of those were relaxed by a learned potential and then loosely by DFT, which in a few left the potential's cell as it was.", "In our tests the cohesive energies of 22 transition metals missed by 0.4 eV per atom on average, and a compound carries its elements' errors in proportion.", "The formation energy is relative to fcc Rh and α-Ga."], "caution": "Some of these results are doubtful; see the notes after them.", "values": {"formation_energy_eV_per_atom": -0.66, "energy_above_hull_meV_per_atom": 67, "cohesive_energy_eV_per_atom": 4.8, "band_gap_eV": 0.0, "states_at_fermi_level_per_eV_per_atom": 0.21, "unenhanced_sommerfeld_coefficient_mJ_per_K2_per_mol_of_atoms": 0.49, "density_g_per_cm3": 10.22, "volume_Å3_per_atom": 14.02, "magnetic_order": "none", "dimensions_of_bonding": 3, "is_polar": false, "nearest_neighbours_Å": {"Rh–Ga": 2.51}, "neighbours": {"Rh": "7 Ga (1 at 2.51, 3 at 2.53 and 3 at 2.66 Å) and 6 Rh at 2.96 Å", "Ga": "7 Rh (1 at 2.51, 3 at 2.53 and 3 at 2.66 Å) and 6 Ga at 2.99 Å"}, "lowest_mixture_of_other_formulas": [{"formula": "Rh5Ga6", "space_group": "Immm", "share_of_atoms": 0.5, "formation_energy_eV_per_atom": -0.684, "structure_is_from": "Alexandria"}, {"formula": "Rh6Ga5", "space_group": "Immm", "share_of_atoms": 0.5, "formation_energy_eV_per_atom": -0.654, "structure_is_from": "Alexandria"}], "energy_above_that_mixture_meV_per_atom": 9}, "measured": ["Measured on GaRh (Pm-3m): formation enthalpy -146.4 kJ/mol (powder, high-temperature direct synthesis calorimetry).", "Measured on GaRh (Pm-3m): formation enthalpy -146 kJ/mol (give or take 0.024, by direct synthesis calorimetry).", "Measured on GaRh (Pm-3m): volume 13.55 Å³/atom (diffraction)."], "structure": {"cell": {"a": 4.823}, "sites": [["Rh", "4a", 0.3569, 0.3569, 0.3569], ["Ga", "4a", 0.6575, 0.6575, 0.6575]], "relaxed_in": "r²SCAN", "before_relaxation": {"source": "a calculated one from the Alexandria database", "space_group": "P2_13", "cell": {"a": 4.872}, "sites": [["Rh", "4a", 0.3557, 0.3557, 0.3557], ["Ga", "4a", 0.6573, 0.6573, 0.6573]]}}, "notes_on_the_results": {"notes": ["The states at the Fermi level are averaged over about 0.1 eV. Its bands overlap so little that this average may be what gives it most of them, so they and the Sommerfeld coefficient are only rough.", "The crystal lies 67 meV per atom above another structure of this formula, a measured one (COD 1540930) in space group Pm-3m. That structure has a formation energy of −0.727 eV per atom and 13.5 Å³ per atom, and is listed with 2 atoms in its primitive cell. On its own mesh of k-points, that structure's gap is zero in r²SCAN.", "No lower state came from starting with parallel spins.", "It has no gap, as the valence and conduction bands overlap, by at least 0.08 eV."]}, "run_times": {"relaxation_and_ground_state": ["The learned potential PET-MAD, first guess at the structure, which DFT may not use (8 atoms): 12 s on 4 vCPUs (AMD EPYC).", "r²SCAN single point, 5 runs (8 atoms): from 8 s (250 k-points, light settings) to 19 s (864 k-points) on 4 vCPUs (Intel Xeon), summing to 64 s.", "r²SCAN relaxation, 2 runs (8 atoms): 15 s (250 k-points, 6 steps) and 19 s (432 k-points, 5 steps) on 4 vCPUs (Intel Xeon).", "r²SCAN single point with band energies, 3 runs (8 atoms, 432 k-points): from 8 s (bands at 14 k-points) to 18 s (bands at 121 k-points) on 4 vCPUs (Intel Xeon), summing to 43 s.", "r²SCAN single point with band energies (8 atoms, 432 k-points, bands at 364 k-points): 37 s on 16 vCPUs (Intel Xeon).", "Together these used 20 vCPU-minutes."]}}